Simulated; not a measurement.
{"step": "Hacac* → acac* + H*", "abbreviations": {"Hacac": "acetylacetone (enol), C5H8O2", "acac": "acetylacetonate, C5H7O2"}, "face": "RhAl(110)", "about": "Part of a network of reactions for the thermal atomic layer deposition of RhAl on itself. The slab was cut from the crystal at rev-vdW-DF2's lattice (a = 2.990 Å), and is 6.4 Å thick, with its lowest 50% of atoms held and Al and Rh outermost. In rev-vdW-DF2 it had the lowest surface energy of 8 endings of 5 low-index faces that aren't polar, each in its smallest cell, at chemical potentials midway between those of the film's equilibria with its two neighbouring solids. In rev-vdW-DF2's tests of this slab with Cl, CO and an adatom, a finer k-mesh than the energies' moved an energy of adsorption by up to 0.04 eV (2.3%), a wider cell (where the site was the same) by 0.009 eV (0.5%), and more held layers by 0.06 eV (3.7%), where the percentages are of those energies' mean size.", "method": "Plane-wave PAW DFT in our DFT code. rev-vdW-DF2 made the structures and vibrations, from starts that learned potentials proposed, and r²SCAN+rVV10, optB88-vdW and RPBE are single points on those structures. optB88-vdW is close kin to rev-vdW-DF2, so their agreement shows little, and RPBE has no dispersion, so it binds large fragments too weakly. A star marks what is adsorbed. Each fragment is alone in its cell on a clean face, where a film that grows is crowded and rough. Energies are electronic, with no zero-point energy unless they say so. The slab is Al32Rh32, with its lowest 32 atoms held, in a cell of 1.01 nm² by 25 Å, with a dipole correction. Its k-mesh is 2×2 shifted for structures and 3×3 for energies, which are extrapolated from a Gaussian smearing of 0.2 eV. Each energy had a search for lower electronic states. rev-vdW-DF2's also tested for a magnet, and the other methods have spin only where it found one. Wavenumbers are with the slab held still, so by the reduced mass the stretch of a bond to one of its atoms is too low, by up to about half where that atom is much the lighter. Reactants and products are each at their lowest found, and apart, from runs that aren't among those timed here. Free molecules and solids were relaxed in rev-vdW-DF2 too, in cells and meshes of their own, and each method has one cutoff for them and the slab. Atoms count as bonded within 1.22 times the sum of their covalent radii plus 0.1 Å, and hollows of different stacking aren't told apart.", "search": "The learned potential PET-MAD began 18 scans and 40 guesses with the bonds half made, and refined the lowest, which it also tried at 24 other places. Another learned potential climbed from 32 copies of the lowest tops. DFT tried 2 of the lowest paths, and a lower one may exist. Moves between sites and conformers are taken to be faster than the step. One calculator jumped between all these structures, which is the likely cause of any warning on its trajectory's energy.", "known_errors": ["Against 15 barriers of small molecules on Ru, Rh, Ir and NiAl, derived from measurements (three are those of functionals that match molecular beams, one of them RPBE), the mean absolute error was 0.41 eV (46% of the mean size) in rev-vdW-DF2, 0.50 (55%) in r²SCAN+rVV10, 0.35 (39%) in optB88-vdW and 0.16 (18%) in RPBE. On average rev-vdW-DF2 put the 7 from the gas 0.56 eV (77%) too low, the 5 splittings on the surface 0.29 eV (31%) too low and the 3 recombinations 0.28 eV (22%) too high. In rev-vdW-DF2, 29 differences between them of over 0.2 eV (0.87 on average) were 58% off, and 86% had the right sign. So rev-vdW-DF2 missed our pass mark (0.2 eV and 25%, with differences under 50% off and 85% right in sign). RPBE met it. Trends between faces are barely tested. No measured case had a halogen, a precursor or a large ligand, or was on Mo or a silicide.", "A random 162 steps were searched again on PET-MAD alone, about three times as hard and from another seed. In rev-vdW-DF2 its top was over 0.1 eV lower (about 14% of a typical barrier) in 24, and that much higher in 11. Only 10 of the lower ones were converged saddles that lead to the products, and those were at most 0.5 eV lower.", "As a test of the program alone, VASP made r²SCAN+rVV10 single points on the same structures for 1099 steps of smaller fragments without spin. Its barriers differed from our DFT code's by a mean 0.004 eV (0.6% of their mean size), and by at most 0.03."], "outcome": "The top is a saddle that was converged on DFT's forces, with a negative curvature along its mode. DFT relaxations from its two sides gave the structures before and after it. Those could stop at 0.05 eV/Å, so either may be a shelf and no true minimum.", "top_above_the_reactants_eV": {"rev-vdW-DF2": 0.37, "r²SCAN+rVV10": 0.4, "optB88-vdW": 0.45, "RPBE": 0.42, "range": "0.08 eV, 20% of their mean size (0.08 eV without RPBE)"}, "top_above_the_free_molecule_eV": {"rev-vdW-DF2": -0.83, "r²SCAN+rVV10": -1.02, "optB88-vdW": -0.77, "RPBE": 0.97, "range": "1.99 eV, 222% of their mean size (0.25 eV without RPBE)", "signs": "differ, but only by RPBE's"}, "reaction_energy_eV": {"rev-vdW-DF2": -0.6, "r²SCAN+rVV10": -0.67, "optB88-vdW": -0.59, "RPBE": -0.61, "range": "0.08 eV, 13% of their mean size (0.08 eV without RPBE)", "signs": "agree"}, "rates": {"about": "By transition-state theory, at kT/h over the highest in free energy of the top and the two sides, with no tunnelling, diffusion or count of equivalent paths. Where two fragments meet, a constant is per site, and is to be multiplied by both coverages. The adsorbate's atoms vibrate harmonically on a rigid slab, with imaginary modes and those under 50 cm⁻¹ raised to that, which understates the entropy of what is loosely bound.", "°C": [200, 300, 400], "forward": {"rev-vdW-DF2_zero_point_change_to_the_top_eV": -0.17, "rev-vdW-DF2_prefactor_over_the_top_at_300_°C_per_s": "1.6e+13", "log10_rate_constant_per_s": {"rev-vdW-DF2": [10.9, 11.4, 11.7], "r²SCAN+rVV10": [10.6, 11.2, 11.5], "optB88-vdW": [10.1, 10.7, 11.2], "RPBE": [10.4, 10.9, 11.4], "range": [0.8, 0.7, 0.5], "range_without_RPBE": [0.8, 0.7, 0.5]}}, "backward": {"rev-vdW-DF2_zero_point_change_to_the_top_eV": -0.02, "rev-vdW-DF2_prefactor_over_the_top_at_300_°C_per_s": "4.1e+12", "log10_rate_constant_per_s": {"rev-vdW-DF2": [2.5, 4.3, 5.6], "r²SCAN+rVV10": [1.4, 3.4, 4.8], "optB88-vdW": [1.8, 3.7, 5.0], "RPBE": [1.8, 3.7, 5.0], "range": [1.1, 0.9, 0.8], "range_without_RPBE": [1.1, 0.9, 0.8]}}, "from_the_gas": {"about": "Of an ideal gas that is trapped at every collision, and then either leaves or takes this step, on 15 sites a nm².", "collisions_per_site_and_s_at_10_Pa": [8100.0, 7300.0, 6800.0], "log10_chance_per_collision": {"rev-vdW-DF2": [0.0, 0.0, -0.1], "r²SCAN+rVV10": [0.0, 0.0, 0.0], "optB88-vdW": [0.0, 0.0, -0.2], "RPBE": [-15.8, -14.1, -12.9], "range": [15.8, 14.1, 12.9], "range_without_RPBE": [0.0, 0.0, 0.2]}}}, "in_rev-vdW-DF2": {"apart": {"Hacac*": "C to 1 Rh (×3); O to 1 Al (×2)", "acac*": "O to 1 Al; C to 1 Rh (×2); O to 1 Al and 1 Rh", "H*": "H to 1 Al and 2 Rh"}, "along_the_path": {"before": {"eV_against_the_top_on_the_structures_mesh": -0.26, "parting_O14–H15_Å": 0.99, "bonded": "C to 1 Rh (×3); O to 2 Al; O to 1 Al"}, "top": {"eV_against_the_top_on_the_structures_mesh": 0.0, "parting_O14–H15_Å": 1.24, "bonded": "C to 1 Rh (×3); O to 1 Al and 1 Rh; O to 1 Al; H to 1 Rh"}, "after": {"eV_against_the_top_on_the_structures_mesh": -0.92, "parting_O14–H15_Å": 3.15, "bonded": "C to 1 Rh (×2); O to 1 Al and 1 Rh; O to 1 Al; H to 1 Al and 2 Rh"}}, "at_the_top": {"bonds_to_the_slab_Å": {"C5–Rh(s)": [2.17], "O6–Al(s)": [1.95], "O6–Rh(s)": [2.26], "C7–Rh(s)": [2.21], "C9–Rh(s)": [2.41], "O14–Al(s)": [2.0], "H15–Rh(s)": [1.94]}, "own_bonds_Å": {"C1–C5": 1.51, "C5–O6": 1.37, "C5–C7": 1.48, "C7–C9": 1.41, "C9–C10": 1.5, "C9–O14": 1.39, "O14–H15": 1.24}, "bader_charge_e": -1.12, "bader_charges_e": {"C1": 0.03, "C5": 0.47, "O6": -1.25, "C7": -0.09, "C9": 0.4, "C10": 0.03, "O14": -1.17}, "work_function_eV": {"clean": 5.05, "with_it": 4.14}, "d_band_centre_of_the_bonded_atoms_when_clean_eV": -1.61, "largest_move_of_a_slab_atom_Å": 0.16, "wavenumbers_cm-1": "1164i 102 114 143 169 198 211 240 252 268 284 309 381 439 460 521 562 573 774 837 839 942 969 997 1001 1016 1106 1144 1175 1201 1266 1346 1355 1406 1413 1425 1428 1466 2907 2913 2977 2996 3002 3032 3043", "structure_Å": "C1 0.00 0.00 3.01; H2 0.77 -0.77 3.16; H3 -0.57 0.10 3.96; H4 0.48 0.96 2.78; C5 -0.95 -0.39 1.92; O6 -1.75 0.62 1.45; C7 -1.70 -1.67 2.01; H8 -2.67 -1.59 2.53; C9 -1.06 -2.93 2.10; C10 -1.61 -4.03 2.97; H11 -1.27 -5.03 2.64; H12 -2.71 -4.03 2.97; H13 -1.24 -3.88 4.00; O14 0.32 -2.96 1.96; H15 0.67 -4.01 1.41; Rh(s) -0.28 -0.04 -0.12; Al(s) -3.01 0.12 0.05; Rh(s) -2.03 -2.40 -0.04; Al(s) 0.68 -2.38 0.08; Rh(s) 1.40 -4.84 -0.19"}}, "notes": ["In RPBE the reactant lies above the free molecule at this structure, so that method's rates here mean little.", "No barrier was sought between the gas and its adsorbed state."], "run_times": ["a search for a fragment's poses with the learned potential PET-MAD (79 atoms): 598 s on 16 vCPUs (Intel Xeon).", "a search for a step's saddles with the learned potential PET-MAD (79 atoms): 512 s on 16 vCPUs (AMD EPYC).", "rev-vdW-DF2 search for a saddle and its ends in our DFT code, with the learned potential PET-MAD choosing the steps (79 atoms): 674 s on 16 vCPUs (Intel Xeon).", "rev-vdW-DF2 relaxation of a slab in our DFT code (64 atoms): 21 s on 16 vCPUs (AMD EPYC).", "rev-vdW-DF2 single point on a slab in our DFT code, with a search for lower electronic states, 3 runs (64 to 79 atoms): 12 to 273 s each on 16 vCPUs (AMD EPYC).", "r²SCAN+rVV10 single point on a slab in our DFT code, with a search for lower electronic states, 2 runs (64 to 79 atoms): 72 to 105 s each on 16 vCPUs (AMD EPYC).", "optB88-vdW single point on a slab in our DFT code, with a search for lower electronic states, 2 runs (64 to 79 atoms): 21 to 52 s each on 16 vCPUs (AMD EPYC).", "RPBE single point on a slab in our DFT code, with a search for lower electronic states, 2 runs (64 to 79 atoms): 18 to 23 s each on 16 vCPUs (AMD EPYC).", "searches for saddles and their ends with a learned potential, and not DFT (79 atoms): 6 s on one shared H100.", "rev-vdW-DF2 force constants of an adsorbate by finite differences in our DFT code, 3 runs (79 atoms): 308 to 360 s each on 16 vCPUs (AMD EPYC)."]}